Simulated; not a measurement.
{"formula": "CdFe2O4", "space_group": "Fd-3m", "property": "each d shell's own U and V, and the gap and moments with them", "method": {"name": "linear response for U and V, starting from the crystal as relaxed in r²SCAN+U (U = 2.5 eV on Fe)", "program": "dft", "settings": {"element": "Fe"}, "run_in": "PBEsol+U+V", "as_run": ["The DFT code calculated U and V by linear response in PBEsol, in the ground state's magnetic order and with no atom moved, and repeated that until they were self-consistent."], "by_quantity": ["band gap, spin moment of Fe: PBEsol with its own U and V"], "in_general": "U, the repulsion within a d shell, and V, that with the ligands' p shells, come from their occupations' response to shifted levels, self-consistently in PBEsol, on the ground state's structure and magnetic order. A U belongs to its functional and orbitals, here the 2+ ions'. Gaps missed measured ones by 0.7 eV on average. A 3d oxide's valence top can be falsely O p, as in LiCoO₂. The DFT code calculates the states, their responses and each U and V. Our own scripts take means, gaps and orbitals' shares from its outputs, and the middle of any V that it gives only as a range.", "caveats": ["U and V are calculated, but the orbitals on which they act were chosen here partly for giving gaps nearer to some measured ones, perhaps including this crystal's."]}, "notes": ["The DFT code calculated U and V by linear response in PBEsol, in the ground state's magnetic order and with no atom moved, and repeated that until they were self-consistent."], "structure": {"origin_choice": 2, "cell": {"a": 8.733}, "sites": [["Cd", "8a", 0.125, 0.125, 0.125], ["Fe", "16d", 0.5, 0.5, 0.5], ["O", "32e", 0.2673, 0.2673, 0.2673]], "relaxed_in": "r²SCAN+U (U = 2.5 eV on Fe)", "starting_structure": "a calculated one from the Materials Project"}, "values": {"mean_U_by_linear_response_in_eV": 5.91, "mean_V_to_the_ligands_by_linear_response_in_eV": 0.93, "band_gap_by_PBEsol+U+V_in_eV": 2.16, "largest_moment_of_an_atom_by_PBEsol+U+V_in_μB": 3.95, "d_share_of_the_valence-band_top_by_PBEsol+U+V_in_%": 13}, "notes_on_the_results": {"notes": ["U: Fe 5.91 eV. V: Fe–O 0.93 eV at 2.04 Å.", "Raising the d levels of one Fe atom drives electrons out of its shell at 0.188 per eV with the potential held, and at 0.0925 once the other electrons have responded. U is roughly the difference of those two rates' reciprocals.", "Occupations of the natural d orbitals, out of 1: Fe, 5.75 electrons, majority 1.00 × 5 and minority 0.28 × 2, 0.07 × 3.", "Band gap: U and V give 2.16 eV, the same U alone gives 2.21 eV, and plain PBEsol gives 0.42 eV.", "Moments within atomic spheres, with U and V, with the same U alone and with neither, in turn: Fe 3.95, 4.00 and 3.59 μB.", "Within 0.3 eV of the k-mesh's band edges, the valence band is 82% O p and 13% Fe d, and the conduction band 5% Fe d, 5% O p and 90% other orbitals. Here d is counted on the 2+ ions' orbitals, and the other orbitals are all the rest, such as s bands and the other cations' empty shells. So large a U sinks the filled d levels too far: the top came out mostly O p even in oxides whose real top is a 3d shell's, such as LiCoO₂, so this can't show whether the real top is d or p."]}, "run_times": {"this_calculation": ["PBEsol+U+V self-consistent Hubbard parameters by DFPT with ground states and bands (28 atoms, 2×2×2 k-mesh, 2-point q-mesh, spin-polarised): 6.2 min on 60 vCPUs (AMD EPYC)."]}}